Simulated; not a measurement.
{"formula": "V2Au", "space_group": "C2/m", "property": "altermagnetism and spin splitting", "method": {"name": "r²SCAN", "program": "dft", "known_error": "Its classing of a given order agreed with a second analysis for all 137 antiferromagnets in our tests, so it is as sure as the calculated order and structure."}, "notes": ["The values leave out spin–orbit coupling.", "The remaining notes are on the crystal's structure and ground state.", "r²SCAN can give a metal moments that are too large, or that the real one lacks, and can choose the wrong order."], "caution": "The crystal's structure or ground state is in some doubt; see the notes after the results.", "structure": {"cell": {"a": 9.336, "b": 3.226, "c": 6.228, "beta": 108.3}, "sites": [["V", "4i", 0.0116, 0, 0.225], ["V", "4i", 0.3384, 0, 0.9353], ["Au", "4i", 0.3378, 0, 0.3985]], "relaxed_in": "r²SCAN", "starting_structure": "a calculated one from the Alexandria database"}, "values": {"is_altermagnet": false, "largest_spin_moment_within_a_sphere_μB": 1.35}, "ground_state": {"method": "r²SCAN", "program": "dft", "energy_above_hull_meV_per_atom": 71, "magnetic_order": "antiferromagnetic"}, "notes_on_the_results": {"notes": ["In the calculated order, spins are opposed in all of the V1–V1 pairs at 2.74 Å and in all at 3.23 Å. An element's sites are numbered as they come in the structure. The real crystal's pattern can be another.", "It isn't an altermagnet, since a translation takes one spin's atoms to the other's, which makes the two spins' bands the same at every k-point. None of the orders that were searched is one.", "The remaining notes are on the crystal's structure and ground state.", "In its magnetic order, a distortion strains the crystal by up to 0.4%, which is averaged out in the structure that is given."]}}